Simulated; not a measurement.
{"formula": "In3PO4", "space_group": "P6_3", "property": "elastic stiffness", "method": {"name": "r²SCAN, from the stresses under strains of about 1% with the atoms relaxed, at 0 K", "program": "dft", "known_error": "In our tests of r²SCAN on semiconductors and insulators without moments, the bulk modulus was typically 6% from the measured one (167 crystals), and the shear modulus 4%, mostly too high (57)."}, "notes": ["The constants are the independent ones, in Voigt's notation, with x along a and y in the plane of a and b.", "The first three moduli are a polycrystal's, as Hill's means of Reuss's and Voigt's bounds, and they give the sound speeds and the Debye temperature. The hydrostatic bulk modulus is a single crystal's, in the limit of zero pressure. The minimum conductivity is Cahill's estimate of what vibrations alone would carry in the same solid fully disordered, at high temperature, and isn't the crystal's.", "An elastically stable crystal can still have unstable vibrations.", "The remaining notes are on the crystal's structure and ground state.", "The gap of an oxide of Zn, Cd, In or tetravalent Sn in r²SCAN is often half the real one."], "structure": {"cell": {"a": 8.324, "c": 4.835}, "sites": [["In", "6c", 0.0871, 0.351, 0], ["P", "2b", "1/3", "2/3", 0.5107], ["O", "2b", "1/3", "2/3", 0.1896], ["O", "6c", 0.1319, 0.5513, 0.6177]], "relaxed_in": "r²SCAN", "starting_structure": "a calculated one, made by putting other elements into a structure from the Materials Project or the Crystallography Open Database and relaxing it with the learned potential PET-OMat"}, "values": {"bulk_modulus_GPa": 18.7, "shear_modulus_GPa": 16.3, "young_modulus_GPa": 37.8, "poisson_ratio": 0.16, "elastically_stable": true, "elastic_constants_GPa": {"C11": 32.2, "C12": 6.0, "C13": 11.7, "C33": 52.1, "C44": 20.8}, "density_g_per_cm3": 5.03, "hydrostatic_bulk_modulus_GPa": 18.0, "bulk_modulus_bounds_GPa": [18.0, 19.5], "shear_modulus_bounds_GPa": [15.8, 16.7], "universal_anisotropy_index": 0.39, "bulk_over_shear_modulus": 1.15, "young_moduli_along_x_y_z_GPa": [29.2, 29.2, 44.9], "linear_compressibilities_along_x_y_z_per_TPa": [23.5, 23.5, 8.62], "longitudinal_sound_speed_km_per_s": 2.83, "transverse_sound_speed_km_per_s": 1.8, "mean_sound_speed_km_per_s": 1.98, "debye_temperature_K": 224, "minimum_lattice_thermal_conductivity_W_per_m_K": 0.52}, "ground_state": {"method": "r²SCAN", "program": "dft", "energy_above_hull_meV_per_atom": 51, "magnetic_order": "none"}, "run_times": {"this_property": ["r²SCAN relaxation in a fixed cell for the elastic constants, 5 runs (16 atoms, 225 k-points): from 18 s (4 steps) to 1.7 min (6 steps) on 16 vCPUs (AMD EPYC), summing to 4.3 min."]}}